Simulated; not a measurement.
{"formula": "GaTe", "space_group": "P-6m2", "property": "effective masses", "method": {"name": "r²SCAN+rVV10 without spin–orbit coupling or phonons, as the bare bands' conductivity masses, averaged over each edge's carriers at 300 K", "program": "The DFT code and BoltzTraP2 26.3.1", "known_error": "In our tests against HSE06 with spin–orbit coupling, r²SCAN's mean masses were 8% off for the electrons of 12 semiconductors and 13% off for the holes of nine, which were mostly too light."}, "notes": ["A carrier's mass is the harmonic mean over directions.", "The distance to the next band is the least at one k-point, among the states within 0.1 eV of the edge.", "Spin–orbit coupling on its heavy atoms can change the masses markedly.", "Coordinates of k are in the reciprocal axes of the conventional cell.", "The remaining notes are on the crystal's structure and ground state.", "Without spin–orbit coupling, a narrow gap in r²SCAN+rVV10 of a compound of Sb, Te, Hg or Tl can be too wide as well as too narrow."], "structure": {"cell": {"a": 4.071, "c": 16.916}, "sites": [["Ga", "2g", 0, 0, 0.0717], ["Ga", "2h", "1/3", "2/3", 0.4283], ["Te", "2g", 0, 0, 0.354], ["Te", "2i", "2/3", "1/3", 0.1461]], "relaxed_in": "r²SCAN+rVV10", "starting_structure": "a calculated one from the Alexandria database"}, "values": {"electron_mass_mₑ": 0.38, "electron_masses_by_direction_mₑ": {"in the ab plane": 0.27, "along c": 1.4}, "electron_density_of_states_mass_mₑ": 1.4, "effective_density_of_conduction_states_at_300_K_per_cm3": 4.2e+19, "conduction_bottom_at": "near k = (0.5, 0, 0.19)", "distance_to_the_next_conduction_band_eV": 0.05, "hole_mass_mₑ": 0.28, "hole_masses_by_direction_mₑ": {"in the ab plane": 0.89, "along c": 0.12}, "hole_density_of_states_mass_mₑ": 0.44, "effective_density_of_valence_states_at_300_K_per_cm3": 7.3e+18, "valence_top_at": "Γ", "distance_to_the_next_valence_band_eV": 0.99}, "measured": ["Measured on GaTe (monoclinic, C2/m): hole mass 1.34 m_e.", "Measured on GaTe (C2/m): hole mass 0.6 m_e (single crystal, density-of-states mass from a fit to Hall data)."], "ground_state": {"method": "r²SCAN+rVV10", "program": "dft", "energy_above_hull_meV_per_atom": 0, "magnetic_order": "none"}, "run_times": {"this_property": ["r²SCAN+rVV10 single point with band energies, 2 runs (8 atoms, 128 k-points): 11 s (bands at 1 k-point) and 15 s (bands at 28 k-points) on 4 vCPUs (AMD EPYC).", "r²SCAN+rVV10 single point with band energies, 5 runs (8 atoms, 128 k-points): from 12 s (bands at 99 k-points) to 23 s (bands at 320 k-points) on 16 vCPUs (AMD EPYC), summing to 80 s.", "BoltzTraP2, band interpolation and Boltzmann transport (8 atoms, 3 bands, 406 irreducible k-points): 22 s on 4 vCPUs (AMD EPYC).", "Together these used 25 vCPU-minutes."]}}